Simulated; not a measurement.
{"formula": "Ag2CdGeTe2Se2", "space_group": "C2", "property": "point defect", "of": {"defect": "F on Se's site"}, "method": {"name": "HSE06 supercell at one k-point, with the atoms held where r²SCAN+rVV10 left them after a search in PBEsol, and corrected for its size", "program": "VASP 6.6.1, with our DFT code for the band gap and the permittivities, and pydefect 0.10.1 for the correction"}, "notes": ["Charges from +1 to −1 were calculated, in a supercell of 48 atoms whose images lie 11.5 Å apart. There, at one mean-value k-point, away from Γ, VASP relaxed eleven defect structures with PBEsol, and then, with r²SCAN+rVV10, the best at each charge that the defect held. A relaxation stops, often at its first step in the second functional, once it is predicted to gain under 4 meV more in the first or 8 meV in the second, and that gain is counted. One that runs out of steps may have up to 50 meV left. The size correction (after Kumagai and Oba) uses a static permittivity of 11.1 to 12.1 by axis, from our DFT code's perturbation theory with r²SCAN. That functional gives this crystal a direct gap of only 0.35 eV, so the permittivity is a rough one, from a coarse k-mesh that avoids the points of high symmetry.", "Only the nearest neighbours are listed, so longer bonds may be left out.", "The remaining notes are on the crystal's structure and ground state.", "The ground state's two gaps alone don't show whether spin–orbit coupling has inverted the bands.", "r²SCAN+rVV10 puts Cu's and Ag's filled d levels too high, so such a compound's gap is typically 0.6 to 1.1 eV too narrow, and can close.", "With spin–orbit coupling a gap in r²SCAN+rVV10 is usually too narrow, unless the bands are inverted, so it needn't be nearer the real one than the gap without."], "caution": "Some of these results are doubtful; see the notes after them.", "structure": {"cell": {"a": 13.625, "b": 6.096, "c": 6.067, "beta": 115.02}, "sites": [["Ag", "4c", 0.2481, 0, 0.2837], ["Cd", "2a", 0, 0.5347, 0], ["Ge", "2b", 0, 0.0522, 0.5], ["Te", "4c", 0.1307, 0.7986, 0.8459], ["Se", "4c", 0.114, 0.2608, 0.3693]], "relaxed_in": "r²SCAN+rVV10", "starting_structure": "a calculated one from the Open Quantum Materials Database"}, "values": {"host_band_gap_eV": 0.8, "stable_charges": [1, -1], "further_charges_may_be_stable": true, "transition_levels": [{"charges": "+1/-1", "above_valence_band_eV": 0.77, "below_conduction_band_eV": 0.03}]}, "ground_state": {"method": "r²SCAN+rVV10", "program": "our DFT code", "energy_above_hull_meV_per_atom": 34, "magnetic_order": "none"}, "notes_on_the_results": {"notes": ["VASP then ran HSE06 on three of the defect's structures and on the perfect cell, with the atoms held. Those are the states that were stable in r²SCAN or might become so, and the hybrid hasn't tested any other charge. The valence-band top is the perfect cell's highest level, moved by r²SCAN's step from its k-point to the true top, and the gap of 0.8 eV is HSE06's by our DFT code. These values leave out spin–orbit coupling, which narrows the ground state's gap by 0.11 eV.", "As the Fermi level rises through the gap, the defect's charge goes from +1 to −1. (+1/−1) lies 0.77 eV above the valence-band top and 0.03 eV below the conduction-band bottom. It takes more than one electron at once, but there the charge 0 lies 0.02 eV higher by a hydrogen-like estimate, so near that a negative U isn't shown.", "Counting from the valence-band top, the study from r²SCAN+rVV10's energies, in the same gap, has (+1/−1) at 0.55 eV.", "At a charge of +1, it has 1 Ge at 1.78 Å, where Se had 1 Ge at 2.39 Å, 2 Ag at 2.60 to 2.63 Å and 1 Cd at 2.70 Å (of which 2 Ag are now 3.80 to 3.83 Å away and 1 Cd is now 3.43 Å away), and lies 0.9 Å off the site, and 2 Ag atoms have moved 0.6 to 0.8 Å away from the defect's site. At a charge of −1, it has 1 Cd at 2.18 Å and 2 Ag at 2.33 to 2.58 Å, where Se had 1 Ge at 2.39 Å, 2 Ag at 2.60 to 2.63 Å and 1 Cd at 2.70 Å (of which 1 Ge is now 2.97 Å away), and lies 1.0 Å off the site.", "The level (+1/−1) lies so near the conduction-band bottom that the charge −1 may not be stable."], "on_the_method": {"known_error": "Twenty donors' levels were 0.13 eV from measured ones on average, but the eight deeper than 0.1 eV were 0.3 off and the worst 1.2."}}, "run_times": {"this_property": ["Our DFT code, r²SCAN single point, 2 runs (8 atoms): 8 s (48 k-points) and 28 s (180 k-points) on 4 vCPUs (Intel Xeon 6975P-C).", "Our DFT code, r²SCAN single point with band energies, 2 runs (8 atoms, 96 k-points): 15 s (bands at 5 k-points) and 68 s (bands at 185 k-points) on 4 vCPUs (Intel Xeon 6975P-C).", "Our DFT code, HSE06 single point with band energies (8 atoms, 75 k-points, bands at 2 k-points): 2.5 min on 16 vCPUs (AMD EPYC).", "Our DFT code, HSE06 single point (8 atoms, 75 k-points): 2.0 min on 16 vCPUs (AMD EPYC).", "Our DFT code, r²SCAN single point with band energies (8 atoms, 75 k-points, bands at 4 k-points): 16 s on 4 vCPUs (AMD EPYC).", "Our DFT code, r²SCAN DFPT permittivity and Born charges with their ground state (8 atoms, 32 k-points): 2.2 min on 16 vCPUs (AMD EPYC).", "Our DFT code, r²SCAN DFPT Γ-point phonons with their ground state (8 atoms, 32 k-points): 26 s on 16 vCPUs (AMD EPYC).", "pydefect, finite-size charge corrections, 13 runs: 2 to 3 s each on 4 vCPUs, summing to 37 s.", "Its runs, timed or not, include those on the perfect crystal, and the semilocal search for the defect's structures."]}}